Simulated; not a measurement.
{"formula": "LiZn(CO3)(OH)", "space_group": "Pmn2_1", "property": "second-order optical susceptibility", "method": {"name": "r²SCAN perturbation theory to third order, for the electrons at low frequency with the ions held", "program": "The DFT code, with our own scripts for the figures over directions", "known_error": "In our tests on 17 crystals with gaps over 1.5 eV in r²SCAN, a main entry was typically 15% from the one measured with infrared light and at worst 3 times it, in NaNO₂, and small entries were far rougher."}, "notes": ["The response has local fields but no excitons, and keeps r²SCAN's own gap, which is about 4.5 eV on its k-mesh, though a mesh can miss the band edges.", "d is half of χ⁽²⁾, in Voigt's notation with x, y and z along a, b and c. Symmetry, and Kleinman's at low frequency, gives the entries that aren't listed, and all change sign in the inverted crystal.", "A powder's d is Kurtz and Perry's root mean square over orientations, which ignores phase matching. The largest d is a size, without its sign.", "Miller's ratio is the powder's d over the cube of the mean linear susceptibility.", "The groups that contain hydrogen are held in one orientation here. In a real crystal such groups often turn or are disordered, which can average their share of the effect away.", "r²SCAN can make the gap of an oxide of Zn far too narrow and the electrons' response too large, as in our tests it made ZnO's d₃₃ three times what Zu et al. (arXiv:2304.14532) measured.", "The remaining notes are on the crystal's structure and ground state.", "The gap in r²SCAN is typically 20 to 30% too narrow, by our tests."], "structure": {"cell": {"a": 3.305, "b": 5.292, "c": 9.531}, "sites": [["Li", "2a", 0, 0.1668, 0], ["Zn", "2a", 0, 0.4295, 0.338], ["H", "2a", 0, 0.6283, 0.029], ["C", "2a", 0, 0.9413, 0.2715], ["O", "2a", 0, 0.1485, 0.1996], ["O", "2a", 0, 0.5258, 0.9436], ["O", "2a", 0, 0.728, 0.2079], ["O", "2a", 0, 0.9549, 0.4061]], "relaxed_in": "r²SCAN", "starting_structure": "a calculated one from the Open Quantum Materials Database"}, "values": {"powder_d_pm_per_V": 1.03, "largest_d_with_pump_and_harmonic_polarised_alike_pm_per_V": 2.13, "light_polarised_for_that_d": "along c", "d_pm_per_V": {"d33": 2.13, "d32": -1.15, "d31": -0.06}, "refractive_indices_for_light_polarised": {"along a": 1.506, "along b": 1.66, "along c": 1.577}, "miller_ratio_pm_per_V": 0.305}, "ground_state": {"method": "r²SCAN", "program": "dft", "energy_above_hull_meV_per_atom": 0, "magnetic_order": "none"}, "run_times": {"this_property": ["r²SCAN DFPT Raman tensors and χ⁽²⁾ with their ground state (16 atoms, 30 k-points, 105-point k-mesh for the density and further k-points of its own for the field's response): 53 s on 16 vCPUs (AMD EPYC)."]}}